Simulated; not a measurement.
{"formula": "MgGeO3", "space_group": "C2/c", "property": "self-trapping of a carrier as a small polaron", "of": {"carrier": "electron"}, "method": {"name": "r²SCAN supercell at one k-point, searched from several distortions in PBEsol, with the carrier's self-interaction avoided by taking its energy from an orbital of the distorted, neutral cell and its forces from a run with a twentieth of it, and corrected for the cell's size", "program": "VASP 6.6.1, with our DFT code for the permittivities, and pydefect 0.10.1 for the correction", "known_error": "In 34 cases in oxides and halides, of which only three were free holes, it agreed with measurement on whether a carrier traps itself."}, "notes": ["A starting distortion around a single atom was calculated for Ge, and for no other element.", "The remaining notes are on the crystal's structure and ground state.", "The gap in r²SCAN is typically 20 to 30% too narrow, by our tests."], "values": {"trapping_energy_eV": 0.0}, "structure": {"cell": {"a": 9.604, "b": 8.931, "c": 5.163, "beta": 100.84}, "sites": [["Mg", "4e", 0, 0.0926, 0.25], ["Mg", "4e", 0, 0.7305, 0.25], ["Ge", "8f", 0.1997, 0.4052, 0.29], ["O", "8f", 0.116, 0.0904, 0.6309], ["O", "8f", 0.1172, 0.2566, 0.1182], ["O", "8f", 0.1389, 0.4302, 0.5981]], "relaxed_in": "r²SCAN", "starting_structure": "a measured one from the Crystallography Open Database"}, "ground_state": {"method": "r²SCAN", "program": "our DFT code", "energy_above_hull_meV_per_atom": 0, "magnetic_order": "none"}, "notes_on_the_results": {"notes": ["The supercell has 80 atoms, and its images lie 10.0 Å apart. In that cell, at one mean-value k-point, away from Γ, VASP relaxed two starting distortions with PBEsol, in which none bound the electron, and then the likeliest that hadn't stayed localised with r²SCAN. In r²SCAN, at that k-point, the undistorted cell's lowest empty orbital is 63% on O, 31% on Ge and 6% on Mg, counting only what lies within spheres about the atoms, which would miss much of it if it is s-like. The electron's level is the energy of the lowest empty orbital of the distorted, neutral cell.", "A localised electron is only metastable, and costs 0.45 eV more than a free one at the conduction-band bottom. So the trapping energy is given as 0. Its level lies 1.35 eV below that edge, and the distortion costs 1.80 eV.", "32% of its orbital is on one Ge, with 50% in all on four O nearby. The Ge's 4 bonds to O, of 1.72 to 1.82 Å, lengthen by between 0.06 and 0.25 Å.", "These energies already include pydefect's correction for the cell's small size, mostly for the ions' polarisation beyond it. It lowers the electron's energy by 0.38 eV and deepens its level by 0.77 eV, but those parts depend on the supercell, and only the totals belong to the crystal. The correction uses a high-frequency permittivity of 3.1 to 3.2 by axis, and a static permittivity of 7.5 to 9.0 by axis."]}, "run_times": {"this_property": ["Our DFT code, r²SCAN single point (20 atoms, 48 k-points): 9 s on 4 vCPUs (AMD EPYC).", "Our DFT code, r²SCAN DFPT Γ-point phonons, permittivity and Born charges with their ground state (20 atoms, 48 k-points, further k-points of its own for the field's response): 42 s on 16 vCPUs (AMD EPYC).", "pydefect, finite-size charge corrections, 2 runs: 3 to 4 s each on 4 vCPUs (Intel Xeon)."]}}